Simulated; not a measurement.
{"formula": "CsUO3F", "space_group": "P2_1/m", "property": "Bader charges", "method": {"name": "r²SCAN, with Bader's analysis of the density", "program": "our DFT code", "known_error": "In our tests on over 100 crystals, our DFT code's and VASP's mean charges of an element differed by 0.01 e in the median, and by about 0.3 e at most, in perchlorates, where our DFT code's match a calculation with all the electrons."}, "notes": ["Sites are numbered by element in the order of the structure's list, and are given only where an element's atoms differ by 0.05 e or more.", "A Bader charge is not an oxidation state: in a salt it's usually smaller, and in an alloy it also counts how the atoms share the space.", "Our own script averages the atoms' charges, and gives any maximum of the density on a bond between two like atoms of a non-metal or metalloid to those atoms.", "The values leave out spin–orbit coupling.", "The remaining notes are on the crystal's structure and ground state.", "Where empty 5f levels set the gap, that in r²SCAN can be far narrower than a hybrid functional's, and we haven't tested it against measurement.", "With spin–orbit coupling a gap in r²SCAN is usually too narrow, so it needn't be nearer the real one than the gap without."], "structure": {"cell": {"a": 7.639, "b": 3.921, "c": 8.208, "beta": 111.18}, "sites": [["Cs", "2e", 0.194, 0.25, 0.2834], ["U", "2e", 0.338, 0.25, 0.8064], ["O", "2e", 0.1456, 0.25, 0.8909], ["O", "2e", 0.4911, 0.25, 0.6788], ["O", "2e", 0.5309, 0.25, 0.0945], ["F", "2e", 0.829, 0.25, 0.3706]], "relaxed_in": "r²SCAN", "starting_structure": "a calculated one, made by putting other elements into a structure from the Materials Project or the Crystallography Open Database and relaxing it with the learned potential PET-OMat"}, "values": {"mean_charges_e": {"Cs": 0.91, "U": 3.04, "O": -1.05, "F": -0.79}, "charges_of_unlike_sites_e": {"O1": -1.02, "O2": -1.0, "O3": -1.13}, "mean_basin_volumes_Å3": {"Cs": 34.4, "U": 15.1, "O": 15.9, "F": 16.9}}, "ground_state": {"method": "r²SCAN", "program": "our DFT code", "energy_above_hull_meV_per_atom": 26, "magnetic_order": "none"}, "run_times": {"this_property": ["Our DFT code, r²SCAN single point with Bader charges (12 atoms, 168 k-points): 40 s on 4 vCPUs (AMD EPYC)."]}}